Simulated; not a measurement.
{"property": "XPS core-level shifts at a defect", "host": "4H-SiC", "formula": "SiC", "space_group": "P6_3mc", "defect": "Cl on a site of C next to P on a site of Si", "symbol": "Cl_C–P_Si(+2)", "charge": 2, "series": ["Core-level shifts of Cl in 4H-SiC", "Core-level shifts of P in 4H-SiC", "Core-level shifts of the host's atoms around a guest on a site of C next to P on a site of Si in 4H-SiC"], "method": "Every value is calculated by DFT, and not measured, in the plane-wave PAW program VASP 6.6.1. The cell has 160 sites, on a lattice from r²SCAN in our DFT code, with one mean-value k-point, a cutoff of 410 eV and the PAW files C, Cl_GW, P_GW and Si_GW. The start is the lowest state of this charge in an earlier search of many sites, shapes and spins, in r²SCAN and HSE06. Its relaxation is in the meta-GGA r²SCAN, as a closed shell. That state's bonds, charges and core levels are used to choose at most three atoms, within 5.5 Å of the defect. On that structure, r²SCAN, the screened hybrid HSE06 and the GGA PBEsol give each one's binding energy as the difference of two total energies (ΔSCF), without and with a whole core hole. Its electron leaves the cell, the valence electrons relax, and the atoms and the other core electrons are held. The hole has no spin, and there is no spin–orbit coupling. Such an energy holds a constant of the PAW file, so only its shift is given, from a reference in the same supercell. Our own code aligns each cell with the perfect one by its far atoms' core levels, and takes out the potential of a charged defect's images, as Kumagai and Oba's point charges (Phys. Rev. B 89, 195205) in the crystal's calculated static permittivity. Bader charges are from critic2, with the smooth valence density summed in the whole density's basins, so they can differ from all-electron ones. The warm-ups start from neutral atoms' density, which in a charged cell draws a harmless warning from VASP's mixer (BRMIX).", "definitions": "A positive shift is to a higher binding energy. It's that between two peaks of one sample, with one Fermi level, in the limit of few defects. A defect that moves the Fermi level also moves all the peaks together, which isn't counted. A charged defect's own potential is counted, with no screening by free carriers or by a nearby defect of the other sign. The initial-state part is from the Kohn–Sham core level in the ground state, and the screening part is the rest, which is negative where the electrons screen the hole better than at the reference. The final state is the one that an SCF with a closed shell reached, and there are no satellites, widths or intensities. Few atoms lie beside a dilute defect, so a shift doesn't show that its peak could be seen. A small v is a vacancy.", "lab_check": "This method missed its lab check, whose mark was a mean miss of 25%. On 36 shifts of a host's atom with one or two known bonds changed, r²SCAN's mean miss was 0.63 eV, or 56% of the measured shifts' mean size (59% in HSE06 and 52% in PBEsol). Of the 34 that were measured at 0.3 eV or more, it gave 33 the right sign and 1 almost no shift, but it gave the smaller shift of Si–H in silicon the wrong sign. All are lines of O, C, Si, Ge or As, so no metal's line was checked, and none was measured at a lone defect in a bulk crystal. They are of the same bond at a surface, at an interface or in a film, where its strain, screening and charge differ. Our shift was too large in 13 of the 14 where our defect was charged (mostly O–H), and too small in 15 of the 22 where it was neutral. On 6 shifts between two forms of a guest, mostly in heavily doped or implanted samples, r²SCAN's mean miss was 2.55 eV (89%), with every sign right. Most of that miss is from two shifts in SiO₂ between forms of opposite charge, which it made about 2.5 times too large.", "known_error": "In our tests in r²SCAN, a cell about twice as large moved 35 shifts at 16 charged defects by a mean 0.02 eV (1.5% of their mean size) and at most 0.08, and 12 shifts at 6 neutral ones by a mean 0.04 eV (6%) and at most 0.15, at a deep defect in silicon. A cutoff of 600 eV with harder PAW files for the light elements moved 20 shifts by a mean 0.01 eV (0.7%). Like atoms' core levels in the perfect cells differ by up to 0.04 eV, and mostly by under 0.01, so a shift of under 0.1 eV means little. Searching 61 defects again, with three times the random moves, found a lower state at 7 of their 183 stable charges (4%).", "notes": ["In our tests on a few gas molecules, the frozen core of this PAW file for P made P 2p shifts about 8% larger than all-electron ΔSCF's in PySCF."], "lines": [{"line": "Cl 2p", "atom": "Cl1", "which": "the defect's own Cl", "neighbours_in_r²SCAN": "3 Si at 2.24 to 2.28 Å and 1 P at 2.74 Å", "Bader_charge_in_r²SCAN_e": -0.89, "against": "the line of Cl_C(+3) in the same crystal", "shift_eV": {"r²SCAN": -0.91, "HSE06": -0.91, "PBEsol": -0.86}, "agreement_between_methods": "The three methods agree on the sign. They span 0.05 eV, or 6% of their mean size.", "parts_in_r²SCAN_eV": {"initial_state": -0.99, "screening": 0.08}, "alignment_and_images_included_in_r²SCAN_eV": -0.35, "reference_sites_in_r²SCAN": [{"neighbours": "4 Si at 2.28 to 2.38 Å", "Bader_charge_e": -0.92}]}, {"line": "P 2p", "atom": "P2", "which": "the defect's own P", "neighbours_in_r²SCAN": "3 C at 1.80 to 1.81 Å and 2 Si at 2.42 to 2.44 Å", "Bader_charge_in_r²SCAN_e": 1.35, "against": "the line of P_Si(+1) in the same crystal", "shift_eV": {"r²SCAN": -1.61, "HSE06": -1.67, "PBEsol": -1.43}, "agreement_between_methods": "The three methods agree on the sign. They span 0.24 eV, or 15% of their mean size.", "parts_in_r²SCAN_eV": {"initial_state": -1.34, "screening": -0.27}, "alignment_and_images_included_in_r²SCAN_eV": 0.38, "reference_sites_in_r²SCAN": [{"neighbours": "4 C at 1.82 Å", "Bader_charge_e": 2.33}]}, {"line": "C 1s", "atom": "C3", "which": "the C whose bonds the defect changes most, or one of several such, which is on or near a site of its own, 1.8 Å from the nearest part of the defect", "neighbours_in_r²SCAN": "1 P at 1.80 Å and 3 Si at 1.91 to 1.92 Å", "Bader_charge_in_r²SCAN_e": -2.48, "against": "the line of C on the same kind of site in the perfect crystal", "shift_eV": {"r²SCAN": 1.36, "HSE06": 1.36, "PBEsol": 1.33}, "shift_from_the_mean_line_of_all_its_sites_eV": {"r²SCAN": 1.34, "HSE06": 1.34, "PBEsol": 1.31}, "agreement_between_methods": "The three methods agree on the sign. They span 0.03 eV, or 2% of their mean size.", "parts_in_r²SCAN_eV": {"initial_state": 1.49, "screening": -0.13}, "alignment_and_images_included_in_r²SCAN_eV": 0.71, "reference_sites_in_r²SCAN": [{"is_this_atom's": true, "share": 0.5, "neighbours": "4 Si at 1.88 to 1.90 Å", "Bader_charge_e": -2.73, "shift_from_the_mean_eV": -0.03}, {"share": 0.5, "neighbours": "4 Si at 1.89 Å", "Bader_charge_e": -2.73, "shift_from_the_mean_eV": 0.03}]}], "structure_in_r²SCAN": {"shape": "One Cl lies on a 4-fold site of C, with 3 Si at 2.24 to 2.28 Å and 1 P at 2.74 Å. One P lies 0.85 Å from a 4-fold site of Si, with 3 C at 1.80 to 1.81 Å and 2 Si at 2.42 to 2.44 Å. Those two atoms are 2.74 Å apart. The site of C that holds Cl is of kind 2 of 2, which has 4 Si at 1.89 Å in the perfect crystal. The site of Si that holds P is of kind 2 of 2, which has 4 C at 1.89 to 1.90 Å in the perfect crystal.", "largest_force_eV_per_Å": 0.01, "triplet_above_the_closed_shell_at_this_structure_and_k_point_eV": 1.85, "nearest_and_most_shifted_atoms": {"columns": "atom, x, y and z (Å from the defect's middle), Bader charge (e), and initial-state shift (eV; C 1s, Cl 2p, P 2p and Si 2p) from its own site in the perfect crystal, or for one of the defect's own atoms from its reference", "rows": ["Cl1 0.002 -1.287 -0.467 -0.89 -0.99", "P2 -0.001 1.287 0.467 +1.35 -1.34", "C3 0.000 0.528 2.098 -2.48 +1.49", "C4 -1.562 1.374 -0.450 -2.48 +1.24", "C5 1.562 1.382 -0.445 -2.49 +1.23", "Si6 -1.809 -2.350 0.300 +2.72 +1.62", "Si7 1.812 -2.349 0.302 +2.71 +1.59", "Si8 0.002 -1.309 -2.744 +2.73 +1.64", "Si9 -1.501 3.171 0.222 +2.73 +0.54", "Si10 1.512 3.184 0.218 +2.73 +0.54", "Si11 -1.565 1.407 2.763 +2.73 +0.67", "Si12 1.567 1.408 2.762 +2.73 +0.66", "C13 1.552 3.170 2.112 -2.71 +0.51", "C14 -1.556 3.169 2.116 -2.71 +0.51", "C15 0.000 4.089 -0.458 -2.73 +0.35", "C16 -1.557 -0.405 -2.975 -2.74 +0.97", "C17 -1.555 -2.195 2.104 -2.72 +1.05", "Si18 0.002 -1.289 2.689 +2.72 +1.03"]}, "references": {"Cl_C(+3)": "One Cl lies on a 4-fold site of C, with 4 Si at 2.28 to 2.38 Å. The site of C that holds Cl is of kind 2 of 2, which has 4 Si at 1.89 Å in the perfect crystal.", "P_Si(+1)": "One P lies on a 4-fold site of Si, with 4 C at 1.82 Å. The site of Si that holds P is of kind 1 of 2, which has 4 C at 1.88 to 1.89 Å in the perfect crystal."}, "primitive_cell_Å": ["3.0779 0.0000 0.0000", "-1.5390 2.6655 0.0000", "0.0000 0.0000 10.0772"], "supercell_matrix": [[0, 4, 0], [2, -1, -1], [-5, -2, 0]], "nearest_image_Å": 12.3}, "run_times": ["r²SCAN relaxation in VASP, with core levels and a triplet's single point, 3 runs (160 atoms): 224 to 395 s each on 16 vCPUs (AMD EPYC, Intel Xeon).", "r²SCAN relaxation of the perfect cell in VASP, with core levels and Bader charges (160 atoms): 369 s on 16 vCPUs (AMD EPYC).", "r²SCAN single point in VASP, and its Bader charges in critic2, 4 runs (160 atoms): 222 to 301 s each on 16 vCPUs (AMD EPYC).", "r²SCAN single points without a core hole and with each, in VASP, from a semilocal warm-up, 4 runs (160 atoms): 296 to 752 s each on 16 vCPUs (AMD EPYC).", "HSE06 single point without a core hole, in VASP, from a semilocal warm-up, 4 runs (160 atoms): 487 to 722 s each on 16 vCPUs (AMD EPYC, Intel Xeon).", "HSE06 single point with a core hole, in VASP, from a semilocal warm-up, 7 runs (160 atoms): 548 to 755 s each on 16 vCPUs (AMD EPYC, Intel Xeon).", "PBEsol single points without a core hole and with each, in VASP, from a semilocal warm-up, 4 runs (160 atoms): 153 to 324 s each on 16 vCPUs (AMD EPYC).", "PBEsol single point without a core hole, in VASP, from a semilocal warm-up (160 atoms): 72 s on 16 vCPUs (AMD EPYC)."]}